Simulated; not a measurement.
{"formula": "La4As2O4S5", "space_group": "P1", "property": "effective masses", "method": {"name": "r²SCAN without spin–orbit coupling or phonons, as the bare bands' conductivity masses, averaged over each edge's carriers at 300 K", "program": "The DFT code and BoltzTraP2 26.3.1", "known_error": "We have no test on bands as narrow as its holes', whose masses depend strongly on the functional, and whose real carriers often hop as small polarons, while in our tests the electrons' masses of 12 semiconductors were 8% off HSE06's."}, "notes": ["A carrier's mass is the harmonic mean over directions.", "The distance to the next band is the least at one k-point, among the states within 0.1 eV of the edge.", "Coordinates of k are in the reciprocal axes of the conventional cell.", "The remaining notes are on the crystal's structure and ground state.", "The gap in r²SCAN is typically 20 to 30% too narrow, by our tests."], "caution": "The crystal's structure or ground state is in some doubt; see the notes after the results.", "values": {"electron_mass_mₑ": 2.4, "electron_masses_by_direction_mₑ": {"at 2° from a": 0.91, "at 7° from the normal to the ab plane": 12, "at 8° from b": 19}, "electron_density_of_states_mass_mₑ": 4.6, "effective_density_of_conduction_states_at_300_K_per_cm3": 2.5e+20, "conduction_bottom_at": "zone-boundary point k = (0, 0.5, 0)", "distance_to_the_next_conduction_band_eV": 0.17, "hole_mass_mₑ": 3.5, "hole_masses_by_direction_mₑ": {"along a": 1.4, "at 6° from b": 7.6, "at 5° from the normal to the ab plane": 24}, "hole_density_of_states_mass_mₑ": 5.7, "effective_density_of_valence_states_at_300_K_per_cm3": 3.4e+20, "valence_top_at": "near k = (−0.49, 0.33, 0.57)", "distance_to_the_next_valence_band_eV": 0.68}, "structure": {"cell": {"a": 4.19, "b": 8.306, "c": 9.572, "alpha": 100.17, "beta": 104.66, "gamma": 92.24}, "sites": [["La", "1a", 0, 0, 0], ["La", "1a", 0.0089, 0.4961, 0.9889], ["La", "1a", 0.3453, 0.1878, 0.7309], ["La", "1a", 0.3503, 0.6951, 0.7333], ["As", "1a", 0.6344, 0.9479, 0.3474], ["As", "1a", 0.9014, 0.3907, 0.369], ["O", "1a", 0.4285, 0.4695, 0.8575], ["O", "1a", 0.4327, 0.9724, 0.8719], ["O", "1a", 0.926, 0.2172, 0.8624], ["O", "1a", 0.9342, 0.7253, 0.8667], ["S", "1a", 0.086, 0.1383, 0.3808], ["S", "1a", 0.5248, 0.2996, 0.1539], ["S", "1a", 0.7236, 0.7532, 0.1745], ["S", "1a", 0.7192, 0.423, 0.5729], ["S", "1a", 0.781, 0.8895, 0.5735]], "relaxed_in": "r²SCAN", "starting_structure": "a calculated one from the Materials Project"}, "ground_state": {"method": "r²SCAN", "program": "dft", "energy_above_hull_meV_per_atom": 47, "magnetic_order": "none"}, "notes_on_the_results": {"notes": ["The remaining notes are on the crystal's structure and ground state.", "The crystal's relaxation moved far from the starting structure."]}, "run_times": {"this_property": ["r²SCAN single point with band energies, 5 runs (15 atoms, 30 k-points): from 24 s (bands at 91 k-points) to 68 s (bands at 320 k-points) on 16 vCPUs (AMD EPYC), summing to 4.3 min.", "r²SCAN single point with band energies (15 atoms, 30 k-points, bands at 1 k-point): 15 s on 4 vCPUs (AMD EPYC).", "BoltzTraP2, band interpolation and Boltzmann transport (15 atoms, 3 bands, 598 irreducible k-points): 5 s on 4 vCPUs (AMD EPYC).", "Together these used 71 vCPU-minutes."]}}